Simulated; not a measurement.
{"formula": "MgCrZn4", "space_group": "F-43m", "property": "optical response and colour of a metal", "method": {"name": "r²SCAN", "program": "dft", "known_error": "In our tests on 21 metals, its reflectance near 633 nm missed the measured one by 4 percentage points in the median, but by 19 to 28 in copper, TiN and AuAl₂, and in an earlier test by 38 in VN."}, "notes": ["The spectrum is that of independent particles, without local fields or spin–orbit coupling. The free electrons' damping isn't calculated, but taken as 0.1 eV. The transitions between bands are smeared by 0.1 eV, and their lifetimes, which would smooth peaks and dips, are left out.", "A reflectance is a flat surface's at normal incidence, and the colour is that of its mirror reflection in daylight. They and ε are means over polarisations. The film is free-standing and has that mean ε, and the sunlight is AM1.5G. The sphere is far smaller than the wavelength, and a value for a range is a mean over photon energy.", "These are the figures of the magnetic order that is given, and can change much with that order. The plasma energy and colour can be far off if the moments are false.", "The lowest plasmon is taken as the first energy at which ε₁ rises through zero with an ε₂ under 2, or under 5 if that zero is sharp. The strongest peak of energy loss can lie far higher. Over 8 eV ε₁ often grazes zero, so the plasmon can be many eV wide, and another zero could have counted. Its energy hasn't been tested against measurement.", "The remaining notes are on the crystal's structure and ground state.", "r²SCAN puts the magnetic metals Cr, Fe and Co too low in energy beside many of their compounds, so one that has been made can seem unstable, most of all where that element is among its competing phases.", "r²SCAN can give a metal moments that are too large, or that the real one lacks, and can choose the wrong order."], "values": {"unscreened_plasma_energy_of_free_electrons_eV": 4.5, "lowest_plasmon_eV": 13.21, "interband_onset_eV": null, "reflectance_percent": {"450 nm": 66, "550 nm": 60, "633 nm": 58, "650 nm": 57}, "permittivity_at_633_nm": {"ε1": 5.0, "ε2": 30}, "interband_ε2": {"0.5 eV": 49, "0.75 eV": 49, "1 eV": 28, "1.25 eV": 25, "1.5 eV": 33, "2 eV": 30, "3 eV": 17, "5 eV": 6.6}, "colour_CIELAB": {"L*": 82, "a*": -1, "b*": -5, "C*": 5}, "sunlight_absorbed_by_an_opaque_piece_percent": 39, "daylight_through_a_10_nm_film_percent": 13, "absorption_of_a_small_sphere_in_water_um2_per_um3": {"400 to 700 nm": 9.9, "700 to 1350 nm": 4.6}, "mean_interband_ε2_from_800_to_2500_nm": 37}, "structure": {"cell": {"a": 7.144}, "sites": [["Mg", "4a", 0, 0, 0], ["Cr", "4c", 0.25, 0.25, 0.25], ["Zn", "16e", 0.6245, 0.6245, 0.6245]], "relaxed_in": "r²SCAN", "starting_structure": "a calculated one from the Alexandria database"}, "ground_state": {"method": "r²SCAN", "program": "dft", "energy_above_hull_meV_per_atom": 37, "magnetic_order": "ferromagnetic"}, "notes_on_the_results": {"notes": ["The mean ε₁ first rises through zero at 1.11 eV, but with an ε₂ of 25 that is too damped to count as a plasmon. The lowest zero that is sharp, or has little loss, is the plasmon at 13.21 eV.", "Up to 8 eV, the mean ε₂ of the transitions between bands has local peaks of 62 at 0.6 eV and 34 at 2.4 eV. It is already over 1 at 0.3 eV, the lowest energy that is looked at, so no onset is given. A clear window, in which it stays under 1 just above the plasmon, is looked for only where the plasmon lies under 5 eV.", "The absorption of a small sphere of it in water has no strong, clear peak between 0.5 and 5 eV, but rises to 68 μm² per μm³ by 5 eV. The sphere's plasmon needs ε₁ near −3.5 and a small ε₂."]}, "run_times": {"this_property": ["r²SCAN single point with independent-particle optics (6 atoms, 1,024 k-points, 73 bands, k·p interpolation between the k-points, spin-polarised): 54 s on 4 vCPUs (Intel Xeon)."]}}